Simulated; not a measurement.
{"formula": "Fe2MoAl", "space_group": "P4/mmm", "property": "relaxed structure and formation energy", "method": {"name": "r²SCAN", "program": "dft", "known_error": "On magnetic metals in our tests, it missed measured formation enthalpies by 0.08 eV per atom and volumes by 2% on average. Its competing phases and elements may have used any of our builds. Put on one zero, their energies agreed within 0.13 meV per atom in nine of ten, but about one magnetic run in fifty ended in another state."}, "notes": ["A learned potential took the relaxation's first steps, and DFT finished it. No distortion of lower symmetry was looked for, except any that an order of spins or orbitals brings, so the crystal may be unstable against one.", "The hull is built from a list of measured and predicted phases of these elements, in the same method. Most of those were relaxed by a learned potential and then loosely by DFT, which in a few left the potential's cell as it was.", "In our tests the cohesive energies of 22 transition metals missed by 0.4 eV per atom on average, and a compound carries its elements' errors in proportion.", "The states at the Fermi level are averaged over about 0.1 eV.", "r²SCAN puts the magnetic metals Cr, Fe and Co too low in energy beside many of their compounds, so one that has been made can seem unstable, most of all where that element is among its competing phases. In our tests, the formation energies of CoSb, Co₂P, Zr₂Co, HfCo₂, FeGe, FeSi and Cr₃Si lay about 0.1 to 0.2 eV per atom above measured ones, but those of Pt's alloys with Cr or Fe (CrPt₃, FePt, FePt₃ and Fe₃Pt) lay about as far below.", "r²SCAN can give a metal moments that are too large, or that the real one lacks, and can choose the wrong order."], "caution": "Some of these results are doubtful; see the notes after them.", "structure": {"cell": {"a": 3.017, "c": 5.802}, "sites": [["Fe", "2g", 0, 0, 0.2519], ["Mo", "1c", 0.5, 0.5, 0], ["Al", "1d", 0.5, 0.5, 0.5]], "relaxed_in": "r²SCAN", "before_relaxation": {"source": "a calculated one from the Alexandria database", "space_group": "P4/mmm", "cell": {"a": 2.876, "c": 6.01}, "sites": [["Fe", "2g", 0, 0, 0.259], ["Mo", "1c", 0.5, 0.5, 0], ["Al", "1d", 0.5, 0.5, 0.5]]}}, "values": {"formation_energy_eV_per_atom": -0.036, "energy_above_hull_meV_per_atom": 174, "cohesive_energy_eV_per_atom": 4.67, "band_gap_eV": 0.0, "states_at_fermi_level_per_eV_per_atom": 0.67, "unenhanced_sommerfeld_coefficient_mJ_per_K2_per_mol_of_atoms": 1.59, "density_g_per_cm3": 7.38, "volume_Å3_per_atom": 13.2, "magnetic_order": "antiferromagnetic", "kind_of_order_is_decided_in_this_method": true, "net_moment_μB_per_formula_unit": 0.0, "dimensions_of_bonding": 3, "is_polar": false, "nearest_neighbours_Å": {"Fe–Al": 2.57, "Fe–Mo": 2.59}, "neighbours": {"Fe": "4 Al at 2.57 Å, 4 Mo at 2.59 Å and 6 Fe (1 at 2.88, 1 at 2.92 and 4 at 3.02 Å)", "Mo": "8 Fe at 2.59 Å, 2 Al at 2.90 Å and 4 Mo at 3.02 Å", "Al": "8 Fe at 2.57 Å, 2 Mo at 2.90 Å and 4 Al at 3.02 Å"}, "lowest_mixture_of_other_formulas": [{"formula": "Fe3Al", "space_group": "R-3m", "share_of_atoms": 0.667, "formation_energy_eV_per_atom": -0.188, "structure_is_from": "our own calculations"}, {"formula": "Mo3Al", "space_group": "Pm-3n", "share_of_atoms": 0.333, "formation_energy_eV_per_atom": -0.257, "structure_is_from": "the Materials Project"}], "energy_above_that_mixture_meV_per_atom": 174}, "notes_on_the_results": {"notes": ["The formation energy is relative to ferromagnetic bcc Fe, bcc Mo and fcc Al.", "Another structure of this formula, one from the Materials Project in space group Fm-3m, lies 75 meV per atom below the crystal. That structure has a formation energy of −0.111 eV per atom and 13.0 Å³ per atom, and is listed with 4 atoms in its primitive cell. On its own mesh of k-points, that structure's gap is zero in r²SCAN. The Materials Project or the COD lists a sample in that space group.", "In its magnetic order, a distortion strains the crystal by up to 1.5%, which is averaged out in the structure that is given."]}, "run_times": {"relaxation_and_ground_state": ["The learned potential PET-OMat, first guess at the structure, which DFT may not use (4 atoms): 7 s on 4 vCPUs (Intel Xeon).", "r²SCAN single point, 32 runs: from 3 s (4 atoms, 600 k-points, light settings) to 11 s (8 atoms, 324 k-points, spin-polarised, light settings) on 4 vCPUs (AMD EPYC), summing to 3.7 min.", "r²SCAN single point, 8 runs (spin-polarised): from 7 s (16 atoms, 216 k-points, light settings) to 33 s (8 atoms, 2,048 k-points) on 16 vCPUs, summing to 2.0 min.", "r²SCAN relaxation, 2 runs (4 atoms, spin-polarised): 10 s (810 k-points, 5 steps) and 15 s (720 k-points, 6 steps) on 4 vCPUs (AMD EPYC).", "r²SCAN relaxation, 9 runs (spin-polarised): from 6 s (8 atoms, 392 k-points, 6 steps) to 31 s (16 atoms, 200 k-points, 6 steps) on 16 vCPUs, summing to 2.1 min.", "r²SCAN single point with band energies (16 atoms, 1,024 k-points, bands at 179 k-points, spin-polarised): 39 s on 16 vCPUs (AMD EPYC).", "Together these used 93 vCPU-minutes."]}}